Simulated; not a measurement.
{"film": "amorphous In–Ga–Zn oxide (In:Ga:Zn = 2:1:2)", "defect": "one H in an oxygen vacancy", "series": "Single H atoms in oxygen vacancies in amorphous In–Ga–Zn oxide (In:Ga:Zn = 2:1:2), from site to site", "method": "Plane-wave PAW DFT in our DFT code, at the one k-point (¼, ¼, ¼) and at the film's own fixed lattice. r²SCAN found the structures, with the middle of a smooth cutoff at 330 eV in the searches and then at 540 eV. HSE06, DD-PBE0 and HISS are single points at those structures, at 510 eV. DD-PBE0 has 1/ε∞ = 0.265 of exact exchange, by the film's calculated ε∞, and HISS is a double range-separated hybrid. An even number of electrons was relaxed without spin, and then tested for a lower magnetic state in r²SCAN, but in the hybrids only at saddles with a narrow gap. \"HSE06, relaxed\" is no single point, but has each structure converged again in HSE06. At each charge DFT relaxed starting structures about the site, and for a full shell that stayed there a learned potential proposed more. The lowest form at the site was taken, which needn't be the lowest in the cell. Where hops were searched, it then settled, step by step, into any lower minimum that it reaches with its electrons kept, either over less than 0.2 eV or, if that minimum is no hop away, by a way no higher than its lowest hop. Values are for the settled form unless they say otherwise. Only forms with the H on metal were searched, and a hydroxyl beside trapped electrons may lie lower. Further electrons count as the defect's if a metal within 4.2 Å of the H has a good share of them, so their trap may be a new bond beside it. Some starts at −1 moved metals or an O by 1 to 3 Å to make room for one, and how fast such a form arises is unknown. The learned potential followed up only the first round of those starts, and only where that gave a new or lower form. A formation energy has the Fermi level at the conduction edge, counts O from ½O₂ and H from ½H₂ at rest, and has Kumagai and Oba's correction for a charge's images. A level (q/q′) is the Fermi level at which those charges tie. Levels are counted from the same method's conduction edge in the perfect cell, with its atoms at rest, so a negative one is in the gap and a positive one in the band. That edge is at Γ, from a 2×2×2 mesh. Electrons that spread over more than a quarter of the atoms are the band's, and give no value. Atoms' shares and charges, lengths and harmonic wavenumbers are r²SCAN's. A free energy adds the ideal gas and three modes for each atom that comes or goes, and no other change in the film's vibrations or edges. To see whether the glass itself had relaxed, each full shell's form was undone, with any missing O put back in the best of up to 25 holes. A form one hop away wasn't, and may include such a gain. It's the end of one of the lowest few hops, and others may end lower. In, Ga and Zn count as bonded to O within 2.65, 2.35 and 2.5 Å, and to H within 2.45, 2.2 and 2.25. A bond to O is broken or made if it passes that by 0.15 Å on both sides. Coordinates are in Å from the O, the vacant site, the H or the middle of two H.", "film's_making": "The film is modelled by 7 cubic, periodic and stoichiometric cells of 161 atoms, with no surface and no hydrogen of their own. A learned potential cooled each from a melt, at 10 K/ps from 1,900 to 700 K, at no pressure. 1 more of this film's cells was dropped for beginning to crystallise. r²SCAN relaxed the cells to zero pressure, though a cube keeps a shear stress of about 1 GPa, and aged them: it put a vacancy (neutral, and +2) or a proton at each O, or a hydride beside each metal atom, relaxed, undid that and relaxed again, and kept any form that was over 0.04 eV lower with no O–O or metal–metal bond. A wider search can still find lower ones. A sputtered or ALD film isn't made so, and its structure may differ.", "known_errors": "At 34 sites r²SCAN's search was repeated with twice the effort and another seed. Of their 60 forms, 49 kept their energy within 0.05 eV. Seven came out lower, by up to 0.4 eV (about 30% of r²SCAN's gap), and four higher, by up to 0.75. Forms in five compositions were relaxed again in cells eight times as large, in r²SCAN at the lower cutoff and with no new search. Some bare vacancies then gave their electrons to the band, and fell by 0.4 to 1.5 eV (30% of r²SCAN's gap or more), so the small cell can hold forms that a film wouldn't. They were all three neutral ones whose filled level lay within 0.3 eV of the conduction edge, three of 13 from there to 0.7, and seven of nine at +1 within 0.6, but none of 13 deeper forms. With electrons kept at the defect, 39 levels moved by 0.05 eV (root mean square; 4% of that gap), and 81 formation energies by 0.06, but 20 others, in which more than five atoms move over 0.5 Å, by 0.18 (15%). At the same structures, 16 r²SCAN levels differed in VASP by 0.04 eV, and 40 formation energies by 0.07 (root mean squares; 3 and 5% of the gap). From each method's conduction edge, 29 levels lay on average 0.57 eV higher in r²SCAN than in the RPA with G₀W₀'s edge, and 0.40 higher in HSE06 (19 and 14% of G₀W₀'s gap). DD-PBE0's and HISS's differed from the RPA's by 2 and 5% of it (root mean squares), though their gaps are 17% wider. Those tests were made before starts that rearrange the film were added at −1. With about twice the starts, that form's energy then stayed within 0.05 eV at 11 of 16 sites, fell at two, by up to 0.7 eV (about half of r²SCAN's gap), and rose at three, by up to 0.5. In cells eight times as large, 20 forms with two electrons trapped beside one H were relaxed again too. Five of the nine whose filled level lay over r²SCAN's conduction edge or within 0.3 eV of it gave them to the band, but none of 11 deeper ones. With their electrons kept, their levels moved by 0.05 eV (root mean square; 3% of r²SCAN's gap). ", "lab_check": "We found no measured thermodynamic level or formation energy of this defect in an amorphous film, so those and their trends with composition are unchecked. In crystalline ZnO, r²SCAN makes H on an O site a shallow donor, as is observed. Five of hydrogen's harmonic wavenumbers in crystalline ZnO and In₂O₃ were 5.3% from measured ones in r²SCAN (root mean square, with the stretches' anharmonicity taken out), which just misses our bar of 5%. This defect's two were 8% low and 5% high. HSE06's gap of amorphous InGaZnO₄ is 21% under measured ones, and DD-PBE0's and HISS's are 8 to 9% over.", "cell": {"atoms": "In28 Ga14 Zn28 O91", "side_Å": 12.71, "film's_density_g/cm³": 6.03}, "site": "cell 2, site 97 (InGaZn), an O that was chosen at random, apart from its cell's others", "that_O_in_the_perfect_film": {"its_metals_(and_how_many_O_each_has)": "Ga at 1.80 Å (5 O), Zn at 1.94 Å (4 O), In at 2.08 Å (6 O)", "Bader_charge_e": -1.31, "electron's_potential_energy_over_the_mean_at_O_eV": 0.43, "atoms_within_3.5_Å_xyz": "O 0.00 0.00 0.00; Ga 0.96 -1.41 0.60; Zn -1.43 0.59 1.18; In -0.34 1.65 -1.22; O -0.23 1.69 2.27; O 2.29 -1.51 -1.08; O 0.11 -1.42 2.63; O 2.52 -0.76 1.51; O -1.77 -2.37 -0.66; O -2.39 1.88 0.00; O -1.79 0.64 -2.41; O 1.76 1.54 -2.02; O 0.69 -3.24 0.61; O -2.76 -0.63 1.82; O 0.48 3.33 -0.24; In -1.95 -1.40 -2.42"}, "cell's_gap_eV": {"r²SCAN": 1.16, "HSE06": 2.25, "DD-PBE0": 3.09, "HISS": 3.15, "HSE06, relaxed": 2.33}, "calculated_static_permittivity_in_the_correction": 13.2, "charges": [{"charge": "+1", "starting_structures": "28", "hydrogen_is": "H on metal", "hydrogen": [{"nearest_O_Å": 2.753, "its_metals": "Ga at 1.68 Å (4 O), Zn at 1.94 Å (3 O), In at 2.36 Å (5 O)", "Bader_charge_e": -0.46}], "from_the_chosen_site_Å": 0.19, "film's_change": {"furthest_move": "O by 0.27 Å", "bonds_broken": "1 In–O"}, "atoms_within_3.5_Å_xyz": "H 0.00 0.00 0.00; Ga 0.91 -1.27 0.61; Zn -1.41 0.77 1.09; In -0.39 1.92 -1.32; O -0.14 1.81 2.07; O 0.10 -1.21 2.51; O -1.69 -2.11 -0.76; O 2.25 -1.35 -1.13; O 2.48 -0.57 1.44; O 1.69 1.56 -1.90; O -2.33 2.03 -0.11; O -1.73 0.79 -2.46; O 0.66 -3.10 0.56; O -2.72 -0.47 1.68; In -1.97 -1.25 -2.57", "H's_wavenumbers_cm⁻¹": [1378, 879, 678], "formation_energy_eV": {"r²SCAN": 2.96, "HSE06": 3.02, "DD-PBE0": 3.41, "HISS": 3.69, "HSE06, relaxed": 3.05}, "of_which_the_images'_correction_in_r²SCAN_eV": 0.11, "a_lower_form_one_hop_away": {"hop": "from H on metal to a hydroxyl", "barrier_in_r²SCAN_eV": 0.82, "formation_energy_eV": {"r²SCAN": 2.69, "HSE06": 2.69, "DD-PBE0": 3.08, "HISS": 3.43, "HSE06, relaxed": 2.71}}, "to_add_for_a_free_energy_eV": {"for its O, against 0.2 bar of O₂": {"100 °C": -0.39}, "for its H, against 0.05 bar of H₂": {"100 °C": 0.3}, "note": "Those two gases can't be in equilibrium together. In H₂, water sets a far lower potential for O, which wasn't calculated."}}, {"charge": "0", "starting_structures": "7, of which 7 gave electrons to the conduction band", "no_form": "r²SCAN found none here, and the hybrids weren't tried."}, {"charge": "−1", "starting_structures": "66, of which 44 gave electrons to the conduction band and 2 went to another place or bonding", "hydrogen_is": "H on metal", "hydrogen": [{"nearest_O_Å": 2.775, "its_metals": "Ga at 1.68 Å (4 O), Zn at 1.88 Å (3 O), In at 2.42 Å (5 O)", "Bader_charge_e": -0.47}], "trapped_electrons": {"of_the_highest_filled_level": "In with 5 O has 21% (and gains 0.61 e), In with 5 O has 11% (and gains 0.28 e)", "closest_of_those_metals": "In–In at 2.79 Å, against 3.32 in the perfect film"}, "from_the_chosen_site_Å": 0.23, "film's_change": {"furthest_move": "O by 0.90 Å", "move_over_0.5_Å": "1 O and 1 Zn", "bonds_broken": "1 Zn–O", "bonds_made": "1 Zn–O"}, "atoms_within_3.5_Å_xyz": "H 0.00 0.00 0.00; Ga 0.94 -1.25 0.62; Zn -1.32 0.79 1.09; In -0.45 1.96 -1.36; O -0.07 1.85 2.06; O -1.64 -2.12 -0.77; O 0.16 -1.16 2.54; O 2.20 -1.31 -1.12; O 2.52 -0.55 1.46; O -2.34 2.01 -0.10; O -2.63 -0.44 1.69; O 1.52 1.69 -2.21; O -1.77 0.82 -2.51; O 0.70 -3.07 0.59; In -1.94 -1.23 -2.58", "H's_wavenumbers_cm⁻¹": [1356, 934, 678], "trapped_electrons'_Kohn–Sham_level_eV": {"r²SCAN": 0.25, "HSE06": -0.17, "DD-PBE0": -0.88, "HISS": -0.52, "HSE06, relaxed": -0.43}, "formation_energy_eV": {"r²SCAN": 4.47, "HSE06": 4.3, "DD-PBE0": 4.01, "HISS": 4.59, "HSE06, relaxed": 4.23}, "of_which_the_images'_correction_in_r²SCAN_eV": 0.07, "to_add_for_a_free_energy_eV": {"for its O, against 0.2 bar of O₂": {"100 °C": -0.39}, "for its H, against 0.05 bar of H₂": {"100 °C": 0.3}, "note": "Those two gases can't be in equilibrium together. In H₂, water sets a far lower potential for O, which wasn't calculated."}}], "level_(+1/−1)_from_the_conduction_edge_eV": {"r²SCAN": 0.75, "HSE06": 0.64, "DD-PBE0": 0.3, "HISS": 0.45, "HSE06, relaxed": 0.59}, "that_level_with_the_lower_forms_one_hop_away_eV": {"r²SCAN": 0.89, "HSE06": 0.81, "DD-PBE0": 0.47, "HISS": 0.58, "HSE06, relaxed": 0.76}, "stable_charge_at_the_conduction_edge,_before_any_hop": {"r²SCAN": "+1", "HSE06": "+1", "DD-PBE0": "+1", "HISS": "+1", "HSE06, relaxed": "+1"}, "those_methods_agree_on_it": true, "formation_energy_of_this_site's_vacancy_with_no_H,_before_any_settling_elsewhere,_by_charge_eV": {"+2": {"r²SCAN": 3.05, "HSE06": 3.19, "DD-PBE0": 3.94, "HISS": 4.14, "HSE06, relaxed": 3.24}, "0": {"r²SCAN": 3.8, "HSE06": 3.68, "DD-PBE0": 3.73, "HISS": 4.21, "HSE06, relaxed": 3.67}}, "energy_of_filling_it_from_H₂,_for_each_H,_with_electrons_at_the_conduction_edge_eV": {"from charge 0 to +1": {"r²SCAN": -0.83, "HSE06": -0.66, "DD-PBE0": -0.33, "HISS": -0.52, "HSE06, relaxed": -0.62}, "from charge +2 to +1": {"r²SCAN": -0.08, "HSE06": -0.17, "DD-PBE0": -0.53, "HISS": -0.45, "HSE06, relaxed": -0.19}}, "notes": ["At charge −1, in r²SCAN and HSE06, the highest filled level lies over the conduction edge or within 0.3 eV of it, so in a larger cell the band may take its electrons."], "note_on_the_runs": "A run of rough relaxations has up to four, with the time of all and the steps of the longest.", "run_times": ["rough r²SCAN relaxations of a search, in our DFT code, 13 runs (161 atoms): 52 to 385 s each on 8 vCPUs (AMD EPYC).", "relaxations with a learned potential, and not DFT, 2 runs (161 atoms): 8 to 10 s each on one shared H100.", "rough r²SCAN relaxations of a search, in our DFT code, 23 runs (161 atoms): 113 to 1,760 s each on 4 vCPUs (AMD EPYC, Intel Xeon).", "r²SCAN relaxation and single point, in our DFT code, 2 runs (161 atoms): 134 to 146 s each on 8 vCPUs (AMD EPYC).", "single points in HSE06, DD-PBE0, HISS, with the search for lower states, in our DFT code, 2 runs (161 atoms): 35 to 43 s each on one H200.", "HSE06 relaxation and single point, in our DFT code, 2 runs (161 atoms): 19 to 22 s each on one H200.", "r²SCAN force constants by finite differences, in our DFT code, 3 runs (161 atoms): 146 to 367 s each on 8 vCPUs (AMD EPYC, Intel Xeon).", "single points in HSE06, DD-PBE0, HISS, with the search for lower states, in our DFT code (161 atoms): 46 s on one H100.", "HSE06 relaxation and single point, in our DFT code (161 atoms): 22 s on one H100.", "the molecule O₂ in each method, in our DFT code (2 atoms): 48 s on one H200.", "the molecule H₂ in each method, in our DFT code (2 atoms): 104 s on one H200.", "r²SCAN relaxation and single point, in our DFT code (161 atoms): 11 s on one H200.", "single points in r²SCAN, HSE06, DD-PBE0, HISS, with the search for lower states, in our DFT code (161 atoms): 107 s on one H200.", "single points in HSE06, with the search for lower states, in our DFT code (161 atoms): 33 s on one H200."]}